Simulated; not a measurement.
{"formula": "Ba6RhAu2In", "space_group": "R3", "property": "Bader charges", "method": {"name": "r²SCAN, with Bader's analysis of the density", "program": "our DFT code", "known_error": "In our tests on over 100 crystals, our DFT code's and VASP's mean charges of an element differed by 0.01 e in the median, and by about 0.3 e at most, in perchlorates, where our DFT code's match a calculation with all the electrons."}, "notes": ["Sites are numbered by element in the order of the structure's list, and are given only where an element's atoms differ by 0.05 e or more.", "A Bader charge is not an oxidation state: in a salt it's usually smaller, and in an alloy it also counts how the atoms share the space.", "Our own script averages the atoms' charges, and gives any maximum of the density on a bond between two like atoms of a non-metal or metalloid to those atoms.", "Electrons between the atoms, as in an electride, count as an atom's unless the density has a maximum there.", "The values leave out spin–orbit coupling."], "values": {"mean_charges_e": {"Ba": 1.01, "Rh": -1.83, "Au": -1.39, "In": -1.24}, "charges_of_unlike_sites_e": {"Au1": -1.51, "Au2": -1.28}, "mean_basin_volumes_Å3": {"Ba": 38.5, "Rh": 43.6, "Au": 44.2, "In": 57.4}, "electrons_outside_the_atoms_per_formula_unit": 0.19}, "structure": {"cell": {"a": 8.183, "c": 22.056}, "sites": [["Ba", "9b", 0.0048, 0.6524, 0], ["Ba", "9b", 0.0124, 0.3905, 0.1788], ["Rh", "3a", 0, 0, 0.6049], ["Au", "3a", 0, 0, 0.2329], ["Au", "3a", 0, 0, 0.75], ["In", "3a", 0, 0, 0.1041]], "relaxed_in": "r²SCAN", "starting_structure": "a calculated one from the Alexandria database"}, "ground_state": {"method": "r²SCAN", "program": "our DFT code", "energy_above_hull_meV_per_atom": 75, "magnetic_order": "none"}, "notes_on_the_results": {"notes": ["The density has maxima away from the nuclei, whose 0.19 electrons per formula unit belong to no atom."]}, "run_times": {"this_property": ["Our DFT code, r²SCAN single point with Bader charges (10 atoms, 6×6×6 k-mesh): 30 s on 16 vCPUs (Intel Xeon)."]}}